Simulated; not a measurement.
{"property": "capture of carriers at a defect's level", "host": "wurtzite GaN", "formula": "GaN", "space_group": "P6_3mc", "defect": "Al on a site of Ga next to Mn on a site of Ga", "symbol": "Al_Ga–Mn_Ga", "level": "(+2/+1)", "series": ["Capture at the levels of Al_Ga–Mn_Ga in wurtzite GaN", "Capture at the (+2/+1) level of Al_Ga in wurtzite GaN, alone and with a neighbouring defect", "Capture at the (+2/+1) level of Mn_Ga in wurtzite GaN, alone and with a neighbouring defect"], "method": "Every value is calculated by DFT, and not measured, in our plane-wave PAW DFT code. Each is under its method's name: the screened hybrid HSE06; DD-r²SCAN, which is r²SCAN with a share of 1/ε∞ = 0.184 of unscreened exact exchange; the middle-range hybrid HISS; or plain r²SCAN, whose gap is too narrow. The cell has 156 sites, on r²SCAN's lattice, with one mean-value k-point and smooth cutoffs centred on 480 eV (HSE06 and HISS) and 510 eV (DD-r²SCAN and r²SCAN). Each charge's start came from a search of many sites, shapes and spins in r²SCAN and HSE06, on an earlier build. HSE06 relaxed those starts. To find two states that a downhill path joins, one charge's structure is then given the other charge and relaxed. Each method relaxed both states at those spins, and followed each along the line through the minima, with closed shells kept unpolarised. Lower electronic states were searched for at both minima's structures, and not at the other points. The points take a looser SCF tolerance than the default, which moved a test's energy by under 0.2 meV. Where the carrier leaves its orbital on the defect, the difference of the two curves is extended as a straight line. Levels have Kumagai and Oba's correction (Phys. Rev. B 89, 195205), and count from that method's own band edges. The ions beyond the cell are added, as a second vibration that a point charge displaces, to the relaxation energies, Huang–Rhys factors, light, barriers and cross-sections. Cross-sections follow Alkauskas, Yan and Van de Walle (Phys. Rev. B 90, 075202), on each method's anharmonic curves. All take HSE06's electron–phonon coupling with the bands within 26 meV of the edge, uncorrected for the cell's charge, and a point charge's Sommerfeld factor at HSE06's harmonic mean mass. That analysis is by our own code. There is no spin–orbit coupling, dispersion term, vibrational entropy or narrowing of the gap by vibrations.", "lab_check": {"result": "This kind missed most of the marks that were set before it was compared with measurements. Only its levels passed. The figures are HSE06's, mostly for Si, Ge and GaN, and no gate oxide or silicon nitride was checked.", "levels": "Passed in HSE06 and DD-r²SCAN, and missed in the other two. 55 of 57 were found, and missed by 0.13 eV on average (10% of the gap), and by up to 0.67. DD-r²SCAN's missed by 0.13, HISS's by 0.18 and r²SCAN's by 0.28. Differences within a host missed by 0.14 eV, which is 90% of their mean size, though those over 0.2 eV had the right sign in 93% of pairs. The only three in oxides (Ga₂O₃ and ZnO) were all about 0.4 eV too shallow (34 to 71% of their depth). HSE06's gaps of GaN and AlN are 8% too narrow, and the other hybrids' 5 to 16% too wide. Oxides' gaps may be further off.", "relaxation_energies": "Missed. 20 were too large by 0.17 eV on average (53% of the measured mean), as an offset and not a factor, and the other hybrids' were larger still. In GaN about 0.07 eV of that comes from how the measured ones are defined. Changes within a host were good to 28%, and those over 0.1 eV had the right sign in 96% of pairs. Ten phonon energies were 37% too low, largely as they leave out the ions beyond the cell.", "light": "Missed. All 16 energies were too low, by 0.45 eV on average (17%; DD-r²SCAN's missed by 12% and HISS's by 11%) and by up to 1.3 in ZnO, though changes over 0.2 eV within a host all had the right sign. Ten widths in GaN were within 11% on average, but their order was unreliable.", "cross_sections": "Missed badly. 30 of 44 got a value. The 16 that release under three times their relaxation energy were off by a median factor of 10, and by up to 10⁵. The other 14 were off by a median factor of about 6,000, and by up to 10¹⁰ or more, nearly all too low, as were all 7 at attractive centres.", "barriers": "Missed. The cross-sections' own had a value for only 11, which missed by 0.02 eV on average, or as much as their size. Of the 16 classical barriers on the curves, 8 were under 0.1 eV, and the rest were 0.12 to 2.3 eV. So a high barrier or a small cross-section here doesn't show that the real capture is slow."}, "known_error": "A random sample, of 69 levels of 25 defects, was repeated in HSE06 in a cell about twice as large, at one k-point. In gaps over 2 eV the levels moved by 0.3% of the gap on average, the relaxation energies by 1.5% of their mean and the barriers by 5% of theirs. In narrower gaps those were 1.3%, 7% and 27%, the last mostly in a few cases. Cross-sections typically moved under twofold, but at worst by over 10⁵ (in Ge). By the later, fuller set of those repeats, about one in nine distances between the minima, and one in seven Huang–Rhys factors, moved by 10% or more. Searching 26 crossings in all coordinates changed their barriers by about 20% of their mean, and lowered 5 by over 0.1 eV. In a small cell, VASP's HSE06 repeated 172 sums of the two relaxation energies to 0.3% of their mean in the wider gaps, and to 0.5% in the narrower. In one more it ended in another electronic state, and was 55% higher. A barrier that rests on an extended curve is rough. Searching 61 defects again, with three times the random moves, found a lower state at 7 of their 183 stable charges (4%).", "definitions": "Q is the mass-weighted distance along the straight line from the higher charge's minimum (x = 0) to the lower's (x = 1). A charge's relaxation energy is its energy at the other's structure above its own minimum. Its phonon energy is from the cell's curvature along Q about that minimum, and its Huang–Rhys factor counts the phonons in its relaxation. A barrier on the curves is the least classical energy at which the two states meet, with the carrier at its band's edge. Tunnelling or a crossing off the line can make a real activation energy far lower, and a repulsive centre's field adds to it. Marcus's is (released − λ)²/4λ, for the mean relaxation energy λ, where the two are within twofold. A capture is inverted if it releases more than the final charge's relaxation energy. Light's energies are vertical ones, between the level and that band's edge. They're given where they lie in the gap and both charges keep the carrier on the defect, and don't show that it glows. A width is at half height, for a Gaussian. It takes one vibration along the line for all those in the cell, and so is narrower than they would give wherever soft and stiff ones both take part. A cross-section is for direct capture by many phonons alone, into one final structure, and is the coefficient over √(3kT/m), with the density-of-states mass. It leaves out capture through excited or hydrogen-like states, other vibrations, Auger capture and light, so a real one can be far larger. The carrier is taken to be in its band, though many oxides trap holes by themselves. A host's atom between the sites, with an empty site beside it, has sometimes just swung aside by about 1 Å, with its bonds whole. A small v is a vacancy.", "notes_with_values_in_HSE06_unless_they_name_another_method": ["Some of these results are doubtful; see the notes after them."], "band_gap_eV": {"HSE06": 3.21, "DD-r²SCAN": 3.69, "HISS": 4.06, "r²SCAN": 2.36}, "level_above_valence_band_eV": {"HSE06": 0.39, "DD-r²SCAN": 0.52, "HISS": 0.37, "r²SCAN": 0.32}, "distance_between_the_minima_u½Å": {"HSE06": 1.4, "DD-r²SCAN": 1.41, "HISS": 1.43, "r²SCAN": 1.34}, "longest_move_of_an_atom_Å": {"HSE06": 0.14, "DD-r²SCAN": 0.14, "HISS": 0.15, "r²SCAN": 0.13}, "part_of_each_relaxation_energy_from_ions_beyond_the_cell_eV": 0.14, "states": [{"charge": 2, "net_spin_μB": 2, "structure_in_HSE06": "One Mn lies on a 4-fold site of Ga, with 4 N at 1.80 to 1.81 Å. One Al lies on a 4-fold site of Ga, with 4 N at 1.87 to 1.99 Å. Those two atoms are 3.19 Å apart.", "relaxation_energy_eV": {"HSE06": 0.65, "DD-r²SCAN": 0.63, "HISS": 0.64, "r²SCAN": 0.58}, "phonon_energy_meV": {"HSE06": 50, "DD-r²SCAN": 49, "HISS": 49, "r²SCAN": 48}, "Huang_Rhys_factor": {"HSE06": 12.0, "DD-r²SCAN": 11.0, "HISS": 12.0, "r²SCAN": 11.0}}, {"charge": 1, "net_spin_μB": 3, "structure_in_HSE06": "One Mn lies on a 4-fold site of Ga, with 4 N at 1.87 to 1.93 Å. One Al lies on a 4-fold site of Ga, with 4 N at 1.89 to 1.90 Å. Those two atoms are 3.21 Å apart.", "relaxation_energy_eV": {"HSE06": 0.77, "DD-r²SCAN": 0.77, "HISS": 0.83, "r²SCAN": 0.67}, "phonon_energy_meV": {"HSE06": 50, "DD-r²SCAN": 49, "HISS": 51, "r²SCAN": 48}, "Huang_Rhys_factor": {"HSE06": 14.0, "DD-r²SCAN": 14.0, "HISS": 15.0, "r²SCAN": 12.0}}], "electron_capture": {"reaction": "Al_Ga–Mn_Ga(+2) + e⁻ → Al_Ga–Mn_Ga(+1)", "centre": "attractive", "energy_released_eV": {"HSE06": 2.83, "DD-r²SCAN": 3.17, "HISS": 3.69, "r²SCAN": 2.05}, "barrier_rests_on_an_extended_curve_in": "HSE06, DD-r²SCAN, HISS and r²SCAN", "barrier_on_the_curves_eV": {"HISS": "over 2.5"}, "Marcus's_barrier_eV": {"HSE06": 1.58, "DD-r²SCAN": 2.18, "HISS": "over 2.5", "r²SCAN": 0.81}, "emitted_light_eV": {"HSE06": 2.06, "DD-r²SCAN": 2.4, "HISS": 2.86, "r²SCAN": 1.38}, "its_width_at_0_K_eV": {"HSE06": 0.52, "DD-r²SCAN": 0.52, "HISS": 0.55, "r²SCAN": 0.48}, "doubts_on_the_cross_section": "In HSE06 the capture releases over three times its relaxation energy, where one vibration gives far too little, and other routes usually take over. An attractive centre often captures much faster through its hydrogen-like states.", "direct_multiphonon_cross_section_at_300_K_cm²": {"HSE06": "under 1e-24", "DD-r²SCAN": "under 1e-24", "HISS": "under 1e-24", "r²SCAN": 7.9e-22}, "in_HSE06": {"coupling_eV_per_u½Å": 0.0026, "coupling_taken_at": "Al_Ga–Mn_Ga(+1)", "Sommerfeld_factor_at_300_K": 15.0}}, "hole_capture": {"reaction": "Al_Ga–Mn_Ga(+1) + h⁺ → Al_Ga–Mn_Ga(+2)", "centre": "repulsive", "energy_released_eV": {"HSE06": 0.39, "DD-r²SCAN": 0.52, "HISS": 0.37, "r²SCAN": 0.32}, "barrier_on_the_curves_eV": {"HSE06": 0.03, "DD-r²SCAN": 0.01, "HISS": 0.04, "r²SCAN": 0.03}, "Marcus's_barrier_eV": {"HSE06": 0.04, "DD-r²SCAN": 0.01, "HISS": 0.04, "r²SCAN": 0.04}, "absorbed_light_that_frees_the_carrier_eV": {"HSE06": 1.16, "DD-r²SCAN": 1.29, "HISS": 1.2, "r²SCAN": 0.99}, "direct_multiphonon_cross_section_at_300_K_cm²": {"HSE06": 4.4e-17, "DD-r²SCAN": 1.2e-16, "HISS": 4.2e-17, "r²SCAN": 3.6e-17}, "its_range_among_the_hybrids_in_decades": 0.5, "in_HSE06": {"coupling_eV_per_u½Å": 0.062, "coupling_taken_at": "Al_Ga–Mn_Ga(+2)", "Sommerfeld_factor_at_300_K": 0.0056, "coefficient_at_300_K_cm³_per_s": 4.4e-10, "cross_section_cm²": {"150 K": 9.2e-18, "450 K": 8.9e-17}, "its_activation_energy_near_300_K_eV": 0.05}}, "agreement_between_methods": {"the_level_lies": {"in the gap's lower half": "HSE06, DD-r²SCAN, HISS and r²SCAN"}, "the_lower_barrier_on_the_curves_is": {"the hole's": "HSE06, DD-r²SCAN, HISS and r²SCAN"}, "the_electron's_capture_is": {"inverted": "HSE06, DD-r²SCAN, HISS and r²SCAN"}, "the_hole's_capture_is": {"not inverted": "HSE06, DD-r²SCAN, HISS and r²SCAN"}, "range_of_λ_among_the_hybrids_as_percent_of_its_mean": 5}, "atoms_in_HSE06": {"orbital_that_takes_the_carrier": "By Löwdin's projections at x = 0.5 and one k-point, which can make like atoms differ, it has 38% on Mn1 (mostly d), 21% on N4 (mostly p) and 18% on N2 (mostly p), and 2% on the half of the atoms that is furthest from the defect.", "bonds_and_near_distances_that_change_most_Å_from_+2_to_+1": ["N4–Mn1 1.815 → 1.928", "N2–Mn1 1.803 → 1.902", "Ga2–N2 2.051 → 1.953", "N4–Al1 1.986 → 1.894", "N1–Mn1 1.801 → 1.868", "N3–Mn1 1.807 → 1.872"], "columns": "atom | place at x = 0, in Å from the defect's middle | move to x = 1, in Å | moments at x = 0 and 1, in μB | Bader charges likewise", "nearest_atoms": ["Mn1 | 0.79 -1.39 -0.01 | -0.02 -0.01 -0.02 | 2.10 2.96 | 1.70 1.66", "Al1 | -0.79 1.39 0.01 | -0.03 0.01 -0.01 | 0.01 0.02 | 2.48 2.48", "N1 | 2.27 -0.55 -0.60 | 0.04 0.02 -0.01 | -0.04 -0.07 | -1.46 -1.52", "N2 | 0.78 -3.10 -0.60 | 0.06 -0.12 0.00 | -0.05 0.01 | -1.46 -1.60", "N3 | 0.79 -1.40 1.79 | -0.01 -0.01 0.05 | -0.03 -0.06 | -1.47 -1.52", "N4 | -0.69 -0.50 -0.58 | -0.09 0.10 -0.02 | -0.04 0.05 | -1.63 -1.82", "N5 | 0.75 2.26 -0.63 | -0.01 0.01 0.00 | 0.00 0.00 | -1.88 -1.88", "N6 | -2.34 2.23 -0.62 | -0.02 0.04 0.00 | 0.00 0.00 | -1.88 -1.88", "N7 | -0.80 1.36 1.90 | -0.01 0.01 0.00 | 0.00 0.00 | -1.88 -1.87", "Ga1 | -0.79 -0.48 -2.64 | -0.01 0.02 0.05 | 0.01 0.01 | 1.69 1.68", "Ga2 | 2.42 -4.16 0.02 | -0.01 -0.02 -0.01 | 0.01 0.02 | 1.69 1.70"]}, "curves_in_HSE06": {"columns": "x | Q in u½Å | the cell's energy in eV above its own minimum, of Al_Ga–Mn_Ga(+2) | of Al_Ga–Mn_Ga(+1). Brackets mark a point that the curve leaves out, as one charge's electrons are changing their state there or before it, and a dash one that wasn't obtained.", "points": ["-1.91 | -2.68 | 2.618 | –", "-1.44 | -2.02 | 1.417 | –", "-0.97 | -1.37 | 0.618 | –", "-0.50 | -0.70 | 0.156 | (1.412)", "0.00 | 0.00 | 0.000 | 0.628", "0.25 | 0.35 | 0.035 | 0.348", "0.50 | 0.70 | 0.137 | 0.152", "0.75 | 1.05 | 0.296 | 0.037", "1.00 | 1.40 | 0.504 | 0.000", "1.48 | 2.08 | 1.012 | 0.132", "2.03 | 2.85 | (1.468) | 0.585", "2.62 | 3.68 | – | 1.384", "3.26 | 4.58 | – | 2.583"]}, "host_crystal": {"primitive_cell_Å": ["3.1839 0.0000 0.0000", "-1.5920 2.7574 0.0000", "0.0000 0.0000 5.1846"], "supercell_matrix": [[3, -1, 1], [-2, -3, 2], [1, -2, -2]], "nearest_image_Å": 12.6, "means_over_directions_in_r²SCAN": {"optical_permittivity": 5.43, "static_permittivity": 9.95, "mean_longitudinal_optical_phonon_meV": 91}, "masses_of_one_band_and_valley_in_HSE06": {"electron": {"density_of_states": 0.2, "harmonic_mean": 0.2}, "hole": {"density_of_states": 1.4, "harmonic_mean": 0.51}}}, "notes_on_the_results": {"notes_with_values_in_HSE06_unless_they_name_another_method": ["In the search for starts this pair at +2 lay above its separated parts at every Fermi level, so there it isn't bound, and would last only while they can't move."]}, "run_times": ["HSE06 relaxation and search for lower electronic states in our DFT code, 3 runs (156 atoms): 25 to 61 s each on one H100.", "HSE06 in our DFT code: both charges' relaxations, the points of both curves, and the searches for lower electronic states (156 atoms): 251 s on one H100.", "HSE06 relaxation of the perfect supercell, and band edges in the primitive cell, in our DFT code (156 atoms): 19 s on one H200.", "HSE06 electron–phonon couplings with the band edges in our DFT code (156 atoms): 160 s on one H100.", "DD-r²SCAN in our DFT code: both charges' relaxations, the points of both curves, and the searches for lower electronic states (156 atoms): 292 s on one H100.", "DD-r²SCAN relaxation of the perfect supercell, and band edges in the primitive cell, in our DFT code (156 atoms): 17 s on one H200.", "HISS in our DFT code: both charges' relaxations, the points of both curves, and the searches for lower electronic states (156 atoms): 318 s on one H100.", "HISS relaxation of the perfect supercell, and band edges in the primitive cell, in our DFT code (156 atoms): 28 s on one H200.", "r²SCAN in our DFT code: both charges' relaxations, the points of both curves, and the searches for lower electronic states (156 atoms): 1,012 s on 32 vCPUs (Intel Xeon 6975P-C).", "r²SCAN relaxation of the perfect supercell, and band edges in the primitive cell, in our DFT code (156 atoms): 12 s on one H200."]}